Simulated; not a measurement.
{"formula": "SrYMnSe4", "space_group": "P2_1/m", "property": "electric field gradients and quadrupole couplings", "method": {"name": "r²SCAN+rVV10", "program": "dft", "known_error": "In our tests on 74 crystals, none a known magnet or with a U, 83 quadrupole couplings lay typically 10% from the measured ones, but small ones can be far off, and in four salts with nearly degenerate d orbitals Fe's Mössbauer splittings were mostly 1.6 to 3 times too large."}, "notes": ["The gradients are for atoms at rest. Vzz is the tensor's principal value of largest size. A coupling is the size of eQVzz/h, for the isotope's tabulated quadrupole moment Q (Stone, IAEA, INDC(NDS)-0833, 2021). A site's number counts its element's sites in the structure's order.", "The gradients are those of the magnetic state, whose order, uneven filling of the orbitals or slight distortion can give a site a gradient or an asymmetry that the structure's symmetry forbids. Where it makes a site's atoms differ, the largest is given. An NQR line leaves out the hyperfine field of that order, which would split it.", "The remaining notes are on the crystal's structure and ground state.", "Without a U, the gap in r²SCAN+rVV10 of a compound with moments on an open d shell can be several times too narrow.", "r²SCAN+rVV10 can choose the wrong magnetic order, or give one to a crystal that really has none."], "caution": "The crystal's structure or ground state is in some doubt; see the notes after the results.", "structure": {"cell": {"a": 7.082, "b": 6.057, "c": 8.599, "beta": 107.59}, "sites": [["Sr", "2e", 0.2387, 0.25, 0.4406], ["Y", "2e", 0.2404, 0.25, 0.9348], ["Mn", "2e", 0.7467, 0.25, 0.8164], ["Se", "2e", 0.9329, 0.25, 0.6232], ["Se", "2e", 0.9392, 0.25, 0.1011], ["Se", "4f", 0.4783, 0.5126, 0.7686]], "relaxed_in": "r²SCAN+rVV10", "starting_structure": "a calculated one from the Alexandria database"}, "values": {"sites": {"Sr": {"Vzz_1e21_V_per_m2": 2.05, "asymmetry": 0.45, "isotope": "87Sr", "quadrupole_coupling_size_MHz": 15.1, "highest_NQR_line_MHz": 2.48}, "Y": {"Vzz_1e21_V_per_m2": 5.02, "asymmetry": 0.44}, "Mn": {"Vzz_1e21_V_per_m2": 5.71, "asymmetry": 0.22, "Vzz_axis": "along b", "isotope": "55Mn", "quadrupole_coupling_size_MHz": 45.6, "highest_NQR_line_MHz": 13.5}, "Se1": {"Vzz_1e21_V_per_m2": -3.95, "asymmetry": 0.56}, "Se2": {"Vzz_1e21_V_per_m2": -3.23, "asymmetry": 0.72}, "Se3": {"Vzz_1e21_V_per_m2": 23.8, "asymmetry": 0.13}}}, "ground_state": {"method": "r²SCAN+rVV10", "program": "dft", "energy_above_hull_meV_per_atom": 102, "magnetic_order": "antiferromagnetic"}, "notes_on_the_results": {"notes": ["By Löwdin's projections, Mn's d orbitals hold 5.46 electrons, and dxy + dx²−y² − (dxz + dyz)/2 − dz² is +0.07, with z along the axis of Vzz. These counts move charge from anions to cations, so they compare only between sites with like neighbours, and to about 0.03 electron. A positive imbalance makes Vzz more positive, but uneven p orbitals, which aren't counted, often outweigh it.", "The remaining notes are on the crystal's structure and ground state.", "In its magnetic order, a distortion shifts atoms by up to 0.02 Å, which is averaged out in the structure that is given."]}, "run_times": {"this_property": ["r²SCAN+rVV10 single point with electric field gradients (28 atoms, 60 k-points, spin-polarised): 2.2 min on 16 vCPUs (AMD EPYC).", "r²SCAN+rVV10 single point (28 atoms, 60 k-points, spin-polarised): 3.0 min on 16 vCPUs (AMD EPYC).", "Together these used 83 vCPU-minutes."]}}